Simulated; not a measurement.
{"formula": "YRuO3", "space_group": "Pnma", "property": "vacancy", "of": {"defect": "O vacancy", "site": ["O", "8d", 0.1877, 0.5583, 0.6774], "charge": 0}, "method": {"name": "r²SCAN supercell, relaxed in a fixed cell", "program": "dft", "known_error": "In 25 pure metals the vacancy's energy was 0.3 eV from the measured one on average and up to 1.1 eV off, and O's in twelve oxides 0.8 eV and up to 1.9; no alloy or metallic compound was checked, and of magnetic compounds only two oxides, whose O vacancies were 0.3 and 0.9 eV too high."}, "notes": ["It is in an antiferromagnetic supercell of 80 atoms that repeats every 10.3 Å.", "In the compound the chemical potential of O is at most its element's, and wherever it is lower, the vacancy costs less by as much.", "Only the neutral defect was calculated, though in a crystal with a gap a charged one may cost less.", "An element's sites are numbered in the order in which the structure lists them.", "The remaining notes are on the crystal's structure and ground state.", "r²SCAN can choose the wrong magnetic order, or give one to a crystal that really has none."], "caution": "The crystal's structure or ground state is in some doubt; see the notes after the results.", "values": {"formation_energy_with_its_atom_put_in_its_element_eV": 4.53, "the_same_with_no_atom_moved_eV": 4.92, "element_as": "O₂ molecules", "change_of_net_moment_muB": 0.0}, "structure": {"cell": {"a": 5.897, "b": 7.504, "c": 5.167}, "sites": [["Y", "4c", 0.081, 0.25, 0.4677], ["Ru", "4a", 0, 0, 0], ["O", "4c", 0.4403, 0.25, 0.6303], ["O", "8d", 0.1877, 0.5583, 0.6774]], "relaxed_in": "r²SCAN", "starting_structure": "a calculated one from the Materials Cloud three-dimensional crystals database, as copied in the data set Massive Atomic Diversity"}, "ground_state": {"method": "r²SCAN", "program": "dft", "energy_above_hull_meV_per_atom": 76, "magnetic_order": "antiferromagnetic"}, "notes_on_the_results": {"notes": ["Of the sites that DFT relaxed, the cheapest is O2.", "Relaxing moves the nearest atoms: 2 Ru by 0.17 Å inwards on average; 1 Y by under 0.01 Å.", "The crystal's gap in r²SCAN is 0.31 eV, and the vacancy leaves no level deep in it, and no free electrons or holes. Its filled levels lie in the valence band or near it, so any electrons that it frees lie that low, which doesn't rule out a deep donor.", "A learned potential (PET-OMat) gave DFT its first guesses, and found no other low minimum by pushing the atoms around this vacancy. Also relaxed: O1, 0.03 eV higher (its largest move is Ru's 0.27 Å and its shortest new contact is Ru–Ru at 3.25 Å).", "The remaining notes are on the crystal's structure and ground state.", "Without a U, the gap in r²SCAN of a compound with moments on an open d shell can be several times too narrow.", "The ground state leaves out spin–orbit coupling, which is strong on Ru, and can change or remove the moments, and with them the order and any gap."]}, "run_times": {"this_property": ["The learned potential PET-OMat, relaxations of a supercell with a vacancy (79 atoms, 2 defect positions): 41 s on 16 vCPUs (AMD EPYC).", "r²SCAN relaxation in a fixed cell, 3 runs (16 k-points, spin-polarised): from 2.1 min (80 atoms, 4 steps) to 7.3 min (79 atoms, 12 steps) on 16 vCPUs (AMD EPYC), summing to 12 min.", "r²SCAN single point, 6 runs (spin-polarised): from 12 s (20 atoms, 64 k-points) to 5.2 min (79 atoms, 48 k-points) on 16 vCPUs, summing to 14 min.", "Together these used 7.1 vCPU-hours.", "Its runs, timed or not, include those on the perfect crystal, but not any shared ones behind its element's energy."]}}